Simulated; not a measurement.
{"formula": "Sc4GeS3", "space_group": "I4/mmm", "property": "surface energy and work function", "of": {"face": "(1 0 1)", "termination": "half a plane of ScS, with ScS at 1.19 Å and ScGe at 2.37 Å beneath it as cut"}, "method": {"name": "r²SCAN on a slab", "program": "dft", "known_error": "In our r²SCAN tests, work functions were 0.2 eV too low on average and up to 0.7 (37 faces of 16 crystals), and five elements' mean surface energies within 21% of measurement; compounds' are untested."}, "notes": ["The surface stress is rough: in our test on one face of a metal, it went from 0.8 to 1.9 N/m with the mesh and the thickness.", "The cut leaves half of one plane on each side, and a face that ends in a whole plane can have very different values.", "The cut breaks 16.0 Sc–S (2.64 to 2.67 Å) and 3.2 Sc–Ge (2.64 Å) bonds per nm², for the two new faces together.", "The slab is bare and stoichiometric. A learned potential (PET-OMat) chose its cut and starting positions, from which r²SCAN relaxed it. A reconstruction may have been missed, and no other thickness was tried."], "values": {"surface_energy_J_per_m2": 1.04, "work_function_eV": 2.82, "tensile_surface_stress_averaged_over_directions_N_per_m": 1.0, "outer_atoms_move_out_from_slab_middle_A": {"S": 0.09, "Sc": -0.21}}, "structure": {"cell": {"a": 5.289, "c": 10.602}, "sites": [["Sc", "4c", 0, 0.5, 0], ["Sc", "4e", 0, 0, 0.2484], ["Ge", "2a", 0, 0, 0], ["S", "2b", 0, 0, 0.5], ["S", "4d", 0, 0.5, 0.25]], "relaxed_in": "r²SCAN", "starting_structure": "a calculated one from the Alexandria database", "slab": {"atoms": 48, "thickness_A": 14.2, "surface_cell": {"a": 5.29, "b": 11.85, "gamma": 90.0}}}, "ground_state": {"method": "r²SCAN", "program": "dft", "energy_above_hull_meV_per_atom": 0, "magnetic_order": "none"}, "notes_on_the_results": {"notes": ["Another cut of this face gives 1.03 J/m², as the mean of its two sides."]}, "run_times": {"this_property": ["The learned potential PET-OMat, first guess at the structure, which DFT may not use (8 atoms): 9 s on 4 vCPUs (AMD EPYC).", "The learned potential PET-OMat, screening and relaxations of candidate slabs, 3 runs (at most 112 atoms): from 19 s (1 face) to 2.2 min (12 faces) on 16 vCPUs (AMD EPYC), summing to 3.5 min.", "r²SCAN relaxation in a fixed cell, 4 runs (cell with vacuum): from 15 s (24 atoms, 49 k-points, 4 steps) to 64 s (48 atoms, 28 k-points, 5 steps) on 16 vCPUs (AMD EPYC), summing to 2.3 min.", "r²SCAN single point, 6 runs: from 24 s (24 atoms, 121 k-points, cell with vacuum) to 51 s (48 atoms, 55 k-points, cell with vacuum) on 16 vCPUs (AMD EPYC), summing to 3.6 min.", "r²SCAN single point, 2 runs (8 atoms): 52 s (1,573 k-points) and 54 s (1,694 k-points) on 4 vCPUs (AMD EPYC).", "Together these used 2.7 vCPU-hours.", "These runs were for 4 cuts of its faces together."]}}